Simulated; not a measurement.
{"formula": "Ba3SrMo4O16", "space_group": "P1", "property": "piezoelectric response", "method": {"name": "r²SCAN, from the Berry phases and stresses of strained cells, the Born charges and the vibrations at Γ, at 0 K", "program": "dft", "known_error": "In our tests of r²SCAN on three crystals like wurtzite, d₃₃ was 2 to 20% from the measured one, and a soft crystal's coefficients, or those whose electrons' and atoms' parts largely cancel, can be much further off."}, "notes": ["The coefficients are the independent ones of one domain, in Voigt's notation, with x along a and y in the plane of a and b. e is for a held strain, and d for a free crystal. Both change sign in the inverted crystal.", "The remaining notes are on the crystal's structure and ground state.", "In a wide-gap oxide of Ti, V, Nb, Ta, Mo or W, the gap in r²SCAN is typically 0 to 15% below the measured edge of absorption, by our tests."], "caution": "Some of these results are doubtful; see the notes after them.", "structure": {"cell": {"a": 5.561, "b": 7.418, "c": 10.814, "alpha": 72.61, "beta": 75.07, "gamma": 68}, "sites": [["Ba", "1a", 0, 0, 0], ["Ba", "1a", 0.0032, 0.5022, 0.4957], ["Ba", "1a", 0.7504, 0.6244, 0.8725], ["Sr", "1a", 0.7507, 0.1268, 0.3742], ["Mo", "1a", 0.2505, 0.3705, 0.1279], ["Mo", "1a", 0.2509, 0.8815, 0.6182], ["Mo", "1a", 0.5009, 0.755, 0.2526], ["Mo", "1a", 0.5023, 0.2474, 0.743], ["O", "1a", 0.0366, 0.1095, 0.5401], ["O", "1a", 0.0513, 0.6073, 0.0522], ["O", "1a", 0.081, 0.1981, 0.1547], ["O", "1a", 0.1098, 0.6926, 0.6445], ["O", "1a", 0.1848, 0.8163, 0.3503], ["O", "1a", 0.19, 0.3037, 0.8444], ["O", "1a", 0.2941, 0.8854, 0.774], ["O", "1a", 0.3152, 0.3676, 0.2806], ["O", "1a", 0.461, 0.7572, 0.0948], ["O", "1a", 0.4605, 0.2431, 0.5867], ["O", "1a", 0.5539, 0.3141, 0.0201], ["O", "1a", 0.5649, 0.8333, 0.5175], ["O", "1a", 0.6545, 0.4285, 0.7215], ["O", "1a", 0.6596, 0.9318, 0.2333], ["O", "1a", 0.6961, 0.5156, 0.3288], ["O", "1a", 0.7055, 0.0152, 0.8218]], "relaxed_in": "r²SCAN", "starting_structure": "a calculated one from the Materials Project"}, "values": {"largest_longitudinal_e_C_per_m2": 0.08, "largest_longitudinal_d_pC_per_N": 1.7, "largest_shear_d_pC_per_N": 2.9, "size_of_hydrostatic_d_pC_per_N": 0.1, "largest_longitudinal_g_mV_m_per_N": 20.2, "largest_thickness_coupling_k2_percent": 0.1, "largest_shear_thickness_coupling_k2_percent": 0.3, "largest_clamped_film_e31f_C_per_m2": 0.11, "largest_harvesting_figure_GPa": 0.13, "e_C_per_m2": {"e11": 0.0, "e12": 0.03, "e13": -0.05, "e14": -0.04, "e15": 0.02, "e16": 0.05, "e21": 0.03, "e22": -0.04, "e23": 0.01, "e24": 0.03, "e25": -0.01, "e26": 0.02, "e31": 0.0, "e32": 0.04, "e33": -0.04, "e34": -0.03, "e35": -0.04, "e36": -0.04}, "d_pC_per_N": {"d11": 0.1, "d12": 0.6, "d13": -0.8, "d14": -1.3, "d15": 0.5, "d16": 1.6, "d21": 0.9, "d22": -0.8, "d23": -0.2, "d24": 1.4, "d25": -0.7, "d26": 0.9, "d31": 0.1, "d32": 0.6, "d33": -0.8, "d34": -0.9, "d35": -1.2, "d36": -1.4}}, "ground_state": {"method": "r²SCAN", "program": "dft", "energy_above_hull_meV_per_atom": 5, "magnetic_order": "none"}, "notes_on_the_results": {"notes": ["Elastic constants, with the atoms free and no field: C₁₁ = 103, C₁₂ = 47.7, C₁₃ = 55.3, C₂₂ = 93.7, C₂₃ = 43.6, C₃₃ = 103, C₄₄ = 27.4, C₅₅ = 35.6 and C₆₆ = 30.9 GPa, among others.", "The longitudinal e is largest in size along (x, y, z) = (0.23, −0.87, 0.43), at +0.08 C/m². Of that, 0.00 comes from the electrons with the atoms held, and +0.08 from the atoms' shifts, to which the vibration at 800 cm⁻¹ (80% O and 20% Mo, by kinetic energy) gives +0.08.", "A plate's most nearly longitudinal thickness vibration has a coupling k² of up to 0.1%, with the plate's normal along (x, y, z) = (0.22, −0.89, 0.41). Along it, the static permittivity with the cell held is 9.3, and the stiffness against stretching is 99 GPa. A shear thickness vibration's k² is up to 0.3%, with the normal along (x, y, z) = (0.38, −0.40, 0.83). Its motion is along (x, y, z) = (0.01, 0.90, 0.44), with an e of 0.08 C/m² in size and a stiffness at zero field of 29.6 GPa. The static permittivity along that normal is 10.2.", "In a film that its substrate holds in the plane, the transverse coefficient e₃₁,f, which is the charge on its faces for a stretch in the plane, is up to 0.11 C/m² in size, with the film's normal along (x, y, z) = (−0.07, −0.77, 0.63). With that normal, e₃₁,f is −0.11 C/m² for a stretch along (x, y, z) = (0.73, 0.39, 0.56), against −0.02 for one across that. Of the −0.11, +0.01 comes from the electrons with the atoms held, and −0.12 from the atoms' shifts, to which the vibration at 802 cm⁻¹ (78% O and 22% Mo, by kinetic energy) gives −0.08. The harvesting figure e₃₁,f²/ε is up to 0.13 GPa, with the normal along (x, y, z) = (−0.04, −0.80, 0.60), where the film's relative permittivity is 9.8.", "In size, the largest longitudinal d is 1.7 pC/N, along (x, y, z) = (0.23, −0.87, 0.44). The largest voltage coefficient g of a plate with electrodes on its faces, which is d over the free crystal's permittivity, both along its normal, is 20.2 mV m/N, along (x, y, z) = (0.23, −0.89, 0.40). The largest shear coefficient of any cut is 2.9 pC/N in size, with the field along (x, y, z) = (0.39, −0.41, 0.83), and the shear in a plane that contains the field. The hydrostatic coefficient, which is the polarisation that an equal pressure on all sides gives, is 0.1 pC/N in size.", "No total e here reaches 0.1 C/m², and two programs' values can differ by 0.02 C/m², so e and the figures that follow from it are rough."]}, "run_times": {"this_property": ["r²SCAN DFPT Γ-point phonons, permittivity and Born charges with their ground state (24 atoms, 24 k-points, further k-points of its own for the field's response): 73 s on 16 vCPUs (AMD EPYC).", "r²SCAN single point with Berry-phase polarisation, 13 runs (24 atoms, 60 k-points): 11 to 31 s each on 16 vCPUs, summing to 3.8 min.", "Together these used 81 vCPU-minutes."]}}